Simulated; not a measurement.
{"formula": "ZrFe4Si2", "space_group": "Pnnm", "property": "phonon spectrum", "method": {"name": "harmonic phonons by finite displacements in r²SCAN", "program": "The DFT code for the forces and phonopy 4.13 for the interpolation, with our own scripts for the force constants and sums", "known_error": "In our tests on crystals that r²SCAN makes magnetic metals, the highest optical frequency at Γ, without any longitudinal shift, was typically 4% from the measured one and at worst 19% (12 crystals), but it gave a stable ferromagnet (hcp Co) a large imaginary mode in two programs."}, "notes": ["The force constants are from frozen waves at 9 distinct wavevectors, on a superlattice that is at least 15 Å across.", "The electrons are smeared by 0.15 eV, which weakens any anomaly that comes from the Fermi surface.", "The sums over the modes are given whether or not the crystal survives to each temperature, and leave out anharmonicity, thermal expansion, the electrons' part and the spins' part.", "The k-points can move a metal's low modes far: in our tests a denser mesh raised one by half in one metal, and made a large imaginary one real in another.", "An instability that the Fermi surface causes between the calculated wavevectors could be missed, as could a weak one to a uniform strain.", "The Debye temperature is that of a Debye spectrum with the same mean frequency, and can lie far from the usual one, which rests on the sound waves.", "The dispersion's lines are in the reciprocal axes of the conventional cell, and run from Γ up to the wave that doubles the primitive cell. A point with * is interpolated, which is least sure for the lowest branches, and can make a real mode imaginary.", "Wavevectors q are in the reciprocal axes of the conventional cell.", "The remaining notes are on the crystal's structure and ground state.", "r²SCAN puts the magnetic metals Cr, Fe and Co too low in energy beside many of their compounds, so one that has been made can seem unstable, most of all where that element is among its competing phases.", "r²SCAN can give a metal moments that are too large, or that the real one lacks, and can choose the wrong order."], "values": {"has_imaginary_modes": false, "highest_frequency_cm-1": 417, "optical_frequencies_at_gamma_cm-1": [108, 130, 130, 131, 136, 160, 160, 162, 179, 181, 181, 183, 206, 207, 213, 217, 221, 225, 231, 238, 243, 247, 266, 275, 277, 278, 290, 299, 307, 312, 313, 368, 377, 399, 399, 401, 404, 409, 416], "frequencies_at_zone_boundary_cm-1": {"q = (0, 1/2, 0)": [72, 72, 79, 79, 115, 115, 138, 138, 155, 155, 164, 164, 190, 190, 196, 196, 198, 198, 220, 220, 229, 229, 240, 240, 264, 264, 278, 278, 285, 285, 296, 296, 318, 318, 373, 373, 400, 400, 403, 403, 413, 413], "q = (1/2, 1/2, 0)": [84, 84, 90, 90, 121, 121, 124, 124, 158, 158, 172, 172, 180, 180, 184, 184, 202, 202, 210, 210, 238, 238, 251, 251, 264, 264, 268, 268, 275, 275, 300, 300, 315, 315, 388, 388, 394, 394, 407, 407, 407, 407], "q = (1/2, 0, 0)": [84, 84, 108, 108, 122, 122, 140, 140, 143, 143, 150, 150, 167, 167, 189, 189, 205, 205, 226, 226, 241, 241, 249, 249, 258, 258, 272, 272, 276, 276, 299, 299, 314, 314, 388, 388, 395, 395, 404, 404, 410, 410], "q = (0, 1/2, 1/2)": [99, 99, 119, 119, 146, 146, 161, 161, 162, 162, 173, 173, 173, 173, 180, 180, 197, 197, 226, 226, 226, 226, 249, 249, 262, 262, 268, 268, 270, 270, 300, 300, 327, 327, 376, 376, 388, 388, 407, 407, 415, 415], "q = (1/2, 0, 1/2)": [102, 102, 131, 131, 138, 138, 149, 149, 152, 152, 172, 172, 183, 183, 197, 197, 210, 210, 216, 216, 228, 228, 240, 240, 261, 261, 269, 269, 273, 273, 310, 310, 320, 320, 370, 370, 388, 388, 409, 409, 416, 416], "q = (1/2, 1/2, 1/2)": [113, 113, 122, 122, 132, 132, 152, 152, 166, 166, 170, 170, 177, 177, 188, 188, 210, 210, 211, 211, 236, 236, 242, 242, 262, 262, 265, 265, 274, 274, 309, 309, 318, 318, 377, 377, 381, 381, 410, 410, 415, 415], "q = (0, 0, 1/2)": [115, 115, 118, 118, 122, 122, 154, 154, 159, 159, 175, 175, 184, 184, 193, 193, 205, 205, 217, 217, 221, 221, 245, 245, 266, 266, 266, 266, 268, 268, 313, 313, 318, 318, 376, 376, 385, 385, 408, 408, 416, 416]}, "dispersion_cm-1": {"(ζ, 0, 0)": {"ζ = 0": [0, 0, 0, 108, 129, 130, 131, 136, 160, 161, 162, 179, 181, 181, 183, 206, 207, 213, 217, 221, 225, 231, 238, 243, 247, 266, 275, 277, 278, 290, 299, 307, 312, 313, 368, 377, 399, 399, 401, 404, 409, 416], "ζ = 1/4*": [45, 55, 69, 99, 132, 133, 138, 143, 150, 153, 157, 157, 168, 182, 192, 194, 197, 217, 220, 223, 235, 237, 244, 247, 252, 258, 273, 275, 277, 285, 299, 302, 314, 314, 375, 382, 396, 400, 403, 404, 407, 414], "ζ = 1/2": [84, 84, 108, 108, 122, 122, 140, 140, 143, 143, 150, 150, 167, 167, 189, 189, 205, 205, 226, 226, 241, 241, 249, 249, 258, 258, 272, 272, 276, 276, 299, 299, 314, 314, 388, 388, 395, 395, 404, 404, 410, 410]}, "(0, ζ, 0)": {"ζ = 0": [0, 0, 0, 108, 129, 130, 131, 136, 160, 161, 162, 179, 181, 181, 183, 206, 207, 213, 217, 221, 225, 231, 238, 243, 247, 266, 275, 277, 278, 290, 299, 307, 312, 313, 368, 377, 399, 399, 401, 404, 409, 416], "ζ = 1/4*": [36, 40, 67, 104, 112, 114, 135, 147, 158, 159, 160, 172, 186, 188, 190, 201, 204, 206, 210, 223, 229, 235, 236, 238, 258, 266, 277, 277, 281, 289, 295, 304, 313, 318, 369, 376, 399, 401, 401, 405, 410, 415], "ζ = 1/2": [72, 72, 79, 79, 115, 115, 138, 138, 155, 155, 164, 164, 190, 190, 196, 196, 198, 198, 220, 220, 229, 229, 240, 240, 264, 264, 278, 278, 285, 285, 296, 296, 318, 318, 373, 373, 400, 400, 403, 403, 413, 413]}, "(0, 0, ζ)": {"ζ = 0": [0, 0, 0, 108, 129, 130, 131, 136, 160, 161, 162, 179, 181, 181, 183, 206, 207, 213, 217, 221, 225, 231, 238, 243, 247, 266, 275, 277, 278, 290, 299, 307, 312, 313, 368, 377, 399, 399, 401, 404, 409, 416], "ζ = 1/4*": [67, 90, 109, 118, 124, 131, 147, 151, 154, 156, 158, 176, 180, 186, 192, 198, 207, 207, 214, 215, 229, 231, 237, 240, 249, 259, 268, 271, 285, 287, 301, 310, 312, 315, 371, 375, 396, 398, 405, 407, 411, 415], "ζ = 1/2": [115, 115, 118, 118, 122, 122, 154, 154, 159, 159, 175, 175, 184, 184, 193, 193, 205, 205, 217, 217, 221, 221, 245, 245, 266, 266, 266, 266, 268, 268, 313, 313, 318, 318, 376, 376, 385, 385, 408, 408, 416, 416]}}, "density_of_states": {"bin_width_cm-1": 25, "percent_of_modes": [0, 0, 1, 3, 7, 8, 9, 10, 9, 10, 11, 5, 8, 0, 2, 7, 10]}, "mean_frequency_cm-1": 242, "mean_frequency_by_element_cm-1": {"Zr": 146, "Fe": 224, "Si": 325}, "debye_temperature_of_the_mean_frequency_K": 464, "widest_gap_cm-1": 41, "branch_groups": [{"branches": 34, "range_cm-1": [0, 327], "kinetic_energy_percent": {"Fe": 65, "Zr": 18, "Si": 17}}, {"branches": 8, "range_cm-1": [368, 417], "kinetic_energy_percent": {"Si": 76, "Fe": 24}}], "zero_point_energy_meV_per_atom": 45.0, "vibrational_free_energy_meV_per_atom": {"50 K": 45, "100 K": 43, "200 K": 31, "298 K": 10, "600 K": -96, "1000 K": -295}, "vibrational_entropy_J_per_K_mol_atoms": {"50 K": 1.2, "100 K": 5.9, "200 K": 16.6, "298 K": 24.9, "600 K": 41.2, "1000 K": 53.6}, "isochoric_heat_capacity_J_per_K_mol_atoms": {"50 K": 3.3, "100 K": 11.0, "200 K": 19.2, "298 K": 22.0, "600 K": 24.2, "1000 K": 24.7}, "isochoric_specific_heat_at_298_K_J_per_g_K": 0.416, "mean_on_site_force_constant_N_per_m": {"Zr": 127, "Fe": 185, "Si": 187}, "rms_displacement_along_one_axis_at_298_K_Å": {"Zr": 0.073, "Fe": 0.067, "Si": 0.07}, "rms_displacement_along_one_axis_at_0_K_Å": {"Zr": 0.038, "Fe": 0.039, "Si": 0.046}, "rms_displacement_by_axis_at_298_K_Å": {"Zr": {"a": 0.076, "b": 0.066, "c": 0.076}, "Fe": {"a": 0.069, "b": 0.07, "c": 0.062}, "Si": {"a": 0.071, "b": 0.074, "c": 0.064}}}, "structure": {"cell": {"a": 6.433, "b": 7.384, "c": 3.958}, "sites": [["Zr", "2a", 0, 0, 0], ["Fe", "4g", 0.1445, 0.3772, 0], ["Fe", "4g", 0.431, 0.1512, 0], ["Si", "4g", 0.2564, 0.6875, 0]], "relaxed_in": "r²SCAN", "starting_structure": "a calculated one from the Materials Project"}, "ground_state": {"method": "r²SCAN", "program": "dft", "energy_above_hull_meV_per_atom": 19, "magnetic_order": "ferromagnetic"}, "notes_on_the_results": {"notes": ["The zone's boundary is listed only where a wave doubles the cell. The softest mode there has 58% of its kinetic energy on Fe, 28% on Zr and 14% on Si, and moves the atoms mostly along c.", "The forces are those of its calculated ferromagnetic order at 0 K.", "The remaining notes are on the crystal's structure and ground state.", "The crystal's relaxation began in space group P4_2/mnm with 14 atoms in the primitive cell, and didn't keep that symmetry."]}, "run_times": {"this_property": ["r²SCAN single point, 85 runs (spin-polarised): from 26 s (14 atoms, 512 k-points) to 9.2 min (56 atoms, 128 k-points) on 16 vCPUs (AMD EPYC), summing to 5.6 h.", "phonopy, phonon spectrum and thermal properties from given force constants (14 atoms): 1 s on 4 vCPUs (AMD EPYC).", "phonopy, phonon density of states from given force constants (14 atoms): 1 s on 4 vCPUs (AMD EPYC).", "phonopy, phonon dispersion from given force constants (14 atoms): 1 s on 4 vCPUs (AMD EPYC).", "Together these used 90 vCPU-hours."]}}